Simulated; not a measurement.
{"material": "amorphous SiO₂/largely crystalline HfO₂ with an oxide layer of Ba, at 3.6×10¹⁴ cations/cm²", "family": "thinner and thicker dipole layers between amorphous silica and largely crystalline hafnia", "design": {"dopant": "Ba", "codopant": null, "share": 50, "cations": 4}, "added_cations_1e14_per_cm2": {"Ba": 3.63}, "method": "Learned potentials made this structure. NEP89 quenched the two films, and PET-MAD relaxed them, and then, with every mass set to 25 u, melted the middle of the stack at 5000 K, held it at 3200 K for 4.5 ps, cooled it to 1400 K in 9 ps and then to 100 K, and relaxed it. r²SCAN at 500 eV (PAW, Γ point, dipole correction) then relaxed it for up to 12 steps, towards 0.12 eV/Å. Atoms tagged 0 stayed where the potentials put them, and those tagged 2 moved as one body. The undoped stacks' and crystalline oxides' values were calculated beforehand in the DFT code, with the same PAW files. A threshold shift is the vacuum step of a blank, which is the same stack with a layer of HfO₂, less this stack's. The blank's layer has as many cations as this one. What HSE06 adds to the blank is taken from a blank with eight. No cell was tested for whether bonds still join the silica to the hafnia.", "check_against_measurements": "At this dose the method failed its check. With La, Al and Y, mean shifts from the blank were 0.165 V off, where predicting no shift gives 0.166, though the three came out in the measured order. From the stack with no layer, which wasn't the check's zero, they were 0.05 V off. The measured values were interpolated or scaled from other doses, and the other elements and quantities are unchecked at this one. No measured shift was compared for Ba.", "limits": "There is no silicon channel, gate metal or fixed charge, and the layer was put at the interface by hand. The potentials have no explicit long-range electrostatics. PET-MAD's energies favour large dipoles more than r²SCAN's do, so it probably exaggerates differences between layers. The slab's free faces can set its gap. The melt's height is fixed by an assumed volume for each oxide, which the added thickness mostly repeats.", "note": "This is one small glass. Its step scatters from glass to glass by 0.6 to 1.2 V, depending on the layer, so only the mean of many is a prediction. A state's shares are as the DFT code divides it among the atoms, and another division would give other shares.", "zero_of_the_shifts": "The blank only adds HfO₂ to HfO₂, which should shift nothing, yet its vacuum step lies 0.21 ± 0.05 V from that of the stack with no layer, for an unknown cause. So the zero of these shifts is unsure by about that much, and those from the blank were mostly more negative than the measured ones.", "threshold_shift_of_all_cells_V": {"mean": -0.871, "standard_error": 0.087, "cells": 127, "mean_from_the_stack_with_no_layer": -0.658}, "r2SCAN": {"vacuum_step_hafnia_less_silica_eV": -0.873, "slab_gap_eV": 4.288, "highest_filled_state_shares": {"Si": 0.04, "O": 0.94, "Hf": 0.0, "Ba": 0.01}, "lowest_empty_state_shares": {"Si": 0.0, "O": 0.39, "Hf": 0.6, "Ba": 0.0}, "threshold_shift_V": -1.085, "largest_force_left_eV_per_angstrom": 0.095, "dopants": {"Ba": {"effective_coordination_number": 6.24, "oxygen_bond_angstrom": 2.745, "share_of_its_oxygens_on_Si": 0.73, "share_of_its_oxygens_on_Hf": 0.59}}, "Si_O_Si_bridges": 42, "oxygens_on_one_Si": 12, "O_O_bonds": 0}, "structure_from_the_learned_potentials": {"cell_angstrom": [10.5, 10.5, 28.0], "elements": "Si Si Si O Si O Si O O O O Si Si Si Si O O Si O Si Si O O Si O Si O O Si O O Si O Si O Si Si O Si Si Si O O O O O O O O Si O O O O Si O O O O O O O O O O O O O O O O O O Hf Hf O O O O O O O O O Hf O O O O O O O O Hf O O O Hf O Hf O O Hf O Hf Hf Hf O O O Hf O O Hf Hf O O Hf O O Hf Hf O O O Hf Hf O O Hf Hf O Hf O O O O Hf Hf O O Hf O O Ba Ba O O O Ba Ba O", "tags": "10111100011101110101110110100110100001000111000001010100100100000101011121111211211122212221211122121122112222222211222211212111121121211212122111111111", "positions_angstrom": [[3.926, 6.097, 13.463], [4.583, 10.281, 6.284], [4.605, 6.034, 10.64], [0.721, 0.853, 11.147], [2.727, 7.37, 15.613], [8.494, 3.972, 10.243], [7.96, 3.932, 8.669], [3.571, 0.845, 5.526], [2.392, 4.998, 7.788], [3.948, 2.063, 15.057], [5.767, 6.801, 9.827], [8.434, 8.574, 12.157], [2.43, 1.911, 6.042], [1.718, 10.18, 10.584], [4.416, 2.949, 10.657], [5.058, 1.896, 11.646], [4.439, 0.126, 7.886], [1.933, 3.853, 12.301], [9.932, 1.533, 7.542], [9.293, 3.853, 11.68], [9.627, 0.805, 11.354], [4.714, 6.626, 12.14], [4.771, 2.489, 9.064], [2.427, 2.561, 15.195], [2.341, 9.268, 11.726], [3.667, 1.329, 8.688], [3.192, 6.271, 9.888], [2.744, 3.464, 5.614], [8.448, 7.494, 6.84], [8.858, 7.619, 13.455], [1.608, 10.153, 17.971], [3.612, 7.319, 6.571], [1.243, 1.486, 15.606], [7.721, 10.218, 6.102], [0.664, 5.128, 5.922], [2.115, 6.365, 8.619], [6.062, 6.389, 8.309], [9.212, 2.217, 12.07], [2.249, 4.91, 6.163], [8.604, 1.15, 8.396], [9.87, 1.815, 5.938], [2.827, 3.213, 11.098], [0.734, 9.271, 9.581], [9.344, 7.895, 10.856], [9.361, 3.34, 5.601], [0.924, 1.578, 5.473], [7.606, 2.42, 8.211], [9.434, 7.773, 8.118], [8.337, 8.736, 5.8], [10.261, 7.954, 9.488], [4.711, 6.505, 7.449], [3.408, 7.513, 14.091], [7.852, 10.403, 7.715], [9.255, 10.042, 12.306], [9.651, 4.77, 6.344], [9.295, 4.494, 7.917], [0.744, 6.633, 9.455], [6.132, 10.405, 5.757], [3.072, 6.178, 5.514], [8.548, 4.591, 12.872], [4.128, 8.732, 5.984], [7.008, 7.414, 7.534], [8.808, 6.131, 6.01], [6.715, 4.896, 8.299], [2.352, 7.602, 7.58], [2.657, 5.282, 12.758], [8.712, 0.802, 5.359], [2.933, 0.545, 9.898], [2.51, 1.845, 7.67], [8.879, 0.763, 9.925], [6.903, 8.832, 12.007], [0.431, 4.199, 11.713], [8.627, 1.763, 22.568], [3.232, 6.868, 18.6], [8.325, 10.488, 18.517], [1.806, 8.696, 15.648], [4.645, 0.067, 16.879], [8.597, 3.514, 20.614], [2.261, 3.641, 16.447], [2.093, 5.014, 18.539], [0.942, 8.749, 22.641], [4.131, 8.7, 19.005], [6.778, 1.568, 14.954], [3.976, 6.99, 16.646], [4.751, 5.252, 21.098], [8.63, 8.756, 22.577], [8.594, 0.003, 20.622], [9.962, 5.014, 15.3], [5.871, 3.505, 20.801], [3.381, 1.756, 22.58], [8.6, 7.014, 20.612], [4.663, 1.78, 18.98], [0.627, 7.008, 20.812], [3.472, 3.552, 18.377], [5.035, 3.611, 16.992], [9.732, 5.332, 18.845], [3.382, 8.747, 22.568], [7.341, 7.005, 22.194], [2.231, 1.942, 18.589], [10.007, 5.26, 21.099], [7.266, 8.84, 18.45], [7.262, 5.13, 18.143], [7.335, 3.509, 22.194], [3.348, 6.985, 20.62], [8.254, 7.087, 18.303], [3.524, 0.092, 18.493], [10.007, 8.755, 21.111], [3.341, 0.008, 20.623], [3.342, 3.496, 20.614], [3.38, 5.243, 22.574], [10.007, 1.757, 21.106], [0.94, 1.758, 22.636], [0.937, 5.258, 22.632], [7.338, 0.007, 22.202], [8.493, 6.214, 15.01], [9.603, 7.134, 16.689], [0.619, 3.507, 20.815], [2.092, 0.003, 22.211], [6.191, 8.753, 22.626], [0.62, 0.005, 20.828], [8.519, 3.564, 18.519], [5.773, 5.485, 16.567], [6.186, 5.256, 22.623], [1.846, 3.038, 13.692], [8.627, 5.264, 22.565], [0.66, 5.276, 17.029], [5.636, 1.705, 16.493], [5.04, 4.463, 10.789], [7.124, 7.012, 16.423], [2.09, 6.999, 22.205], [0.393, 8.806, 17.138], [1.743, 6.114, 15.482], [4.75, 1.757, 21.104], [9.757, 8.729, 18.927], [6.188, 1.762, 22.627], [9.706, 1.661, 19.064], [7.196, 4.704, 15.366], [4.758, 8.751, 21.101], [0.646, 1.521, 17.546], [5.866, 0.006, 20.817], [9.649, 0.025, 16.944], [2.091, 3.503, 22.203], [5.873, 7.002, 20.803], [4.607, 5.363, 18.877], [6.13, 3.447, 13.359], [0.944, 7.394, 12.807], [4.764, 5.329, 14.565], [7.385, 1.797, 17.852], [10.074, 3.332, 17.229], [4.81, 9.966, 12.716], [9.239, 2.484, 14.805], [1.422, 7.246, 17.88]]}, "structure_after_r2SCAN": {"cell_angstrom": [10.5, 10.5, 28.0], "elements": "Si Si Si O Si O Si O O O O Si Si Si Si O O Si O Si Si O O Si O Si O O Si O O Si O Si O Si Si O Si Si Si O O O O O O O O Si O O O O Si O O O O O O O O O O O O O O O O O O Hf Hf O O O O O O O O O Hf O O O O O O O O Hf O O O Hf O Hf O O Hf O Hf Hf Hf O O O Hf O O Hf Hf O O Hf O O Hf Hf O O O Hf Hf O O Hf Hf O Hf O O O O Hf Hf O O Hf O O Ba Ba O O O Ba Ba O", "tags": "10111100011101110101110110100110100001000111000001010100100100000101011121111211211122212221211122121122112222222211222211212111121121211212122111111111", "positions_angstrom": [[3.941, 6.093, 13.355], [4.583, 10.281, 6.284], [4.622, 6.058, 10.6], [0.711, 0.911, 11.116], [2.699, 7.349, 15.422], [8.45, 4.011, 10.236], [7.96, 3.932, 8.669], [3.571, 0.845, 5.526], [2.392, 4.998, 7.788], [3.879, 1.929, 14.765], [5.789, 6.83, 9.811], [8.403, 8.667, 12.106], [2.43, 1.911, 6.042], [1.703, 10.217, 10.573], [4.343, 2.994, 10.603], [4.909, 1.952, 11.642], [4.439, 0.126, 7.886], [1.893, 3.914, 12.152], [9.932, 1.533, 7.542], [9.264, 3.949, 11.654], [9.624, 0.881, 11.346], [4.783, 6.632, 12.087], [4.771, 2.489, 9.064], [2.343, 2.368, 14.9], [2.292, 9.304, 11.722], [3.667, 1.329, 8.688], [3.204, 6.302, 9.866], [2.744, 3.464, 5.614], [8.448, 7.494, 6.84], [8.829, 7.669, 13.356], [1.585, 10.182, 17.585], [3.612, 7.319, 6.571], [1.156, 1.285, 15.241], [7.721, 10.218, 6.102], [0.664, 5.128, 5.922], [2.115, 6.365, 8.619], [6.062, 6.389, 8.309], [9.206, 2.314, 12.048], [2.249, 4.91, 6.163], [8.604, 1.15, 8.396], [9.87, 1.815, 5.938], [2.738, 3.304, 10.903], [0.738, 9.325, 9.532], [9.336, 8.003, 10.813], [9.361, 3.34, 5.601], [0.924, 1.578, 5.473], [7.606, 2.42, 8.211], [9.434, 7.773, 8.118], [8.337, 8.736, 5.8], [10.272, 8.005, 9.468], [4.711, 6.505, 7.449], [3.409, 7.512, 13.931], [7.852, 10.403, 7.715], [9.232, 10.142, 12.317], [9.651, 4.77, 6.344], [9.295, 4.494, 7.917], [0.752, 6.673, 9.461], [6.132, 10.405, 5.757], [3.072, 6.178, 5.514], [8.469, 4.754, 12.782], [4.128, 8.732, 5.984], [7.008, 7.414, 7.534], [8.808, 6.131, 6.01], [6.715, 4.896, 8.299], [2.352, 7.602, 7.58], [2.68, 5.288, 12.636], [8.712, 0.802, 5.359], [2.924, 0.56, 9.889], [2.51, 1.845, 7.67], [8.86, 0.8, 9.931], [6.88, 8.956, 11.94], [0.381, 4.324, 11.639], [8.602, 1.764, 22.264], [3.184, 6.859, 18.315], [8.326, 10.495, 18.214], [1.655, 8.588, 15.299], [4.556, -0.005, 16.577], [8.572, 3.514, 20.309], [2.122, 3.284, 16.281], [2.065, 5.012, 18.171], [0.917, 8.75, 22.337], [4.103, 8.695, 18.731], [6.625, 1.373, 14.685], [3.978, 7.082, 16.432], [4.726, 5.252, 20.793], [8.605, 8.756, 22.273], [8.569, 0.003, 20.317], [10.022, 5.001, 14.984], [5.846, 3.505, 20.497], [3.356, 1.756, 22.275], [8.575, 7.014, 20.308], [4.65, 1.743, 18.639], [0.602, 7.008, 20.508], [3.405, 3.503, 18.096], [4.927, 3.553, 16.685], [9.704, 5.336, 18.559], [3.357, 8.747, 22.264], [7.316, 7.005, 21.89], [2.181, 1.897, 18.469], [9.982, 5.26, 20.795], [7.263, 8.854, 18.1], [7.216, 5.148, 17.998], [7.31, 3.509, 21.89], [3.323, 6.985, 20.315], [8.223, 7.084, 18.007], [3.465, 0.05, 18.215], [9.982, 8.755, 20.806], [3.316, 0.009, 20.319], [3.317, 3.496, 20.31], [3.355, 5.243, 22.27], [9.982, 1.757, 20.802], [0.915, 1.758, 22.332], [0.912, 5.258, 22.327], [7.313, 0.007, 21.898], [8.458, 6.05, 14.694], [9.6, 7.076, 16.415], [0.594, 3.507, 20.511], [2.067, 0.003, 21.907], [6.166, 8.753, 22.321], [0.595, 0.005, 20.524], [8.468, 3.549, 18.222], [5.761, 5.427, 16.425], [6.161, 5.256, 22.319], [1.81, 3.007, 13.471], [8.602, 5.264, 22.26], [0.542, 5.33, 16.77], [5.54, 1.636, 16.257], [5.02, 4.48, 10.736], [7.106, 6.921, 16.141], [2.065, 6.999, 21.9], [0.322, 8.845, 16.824], [1.864, 5.985, 15.335], [4.725, 1.757, 20.799], [9.733, 8.758, 18.62], [6.163, 1.762, 22.322], [9.712, 1.668, 18.746], [7.239, 4.505, 15.318], [4.733, 8.751, 20.797], [0.704, 1.618, 17.236], [5.841, 0.006, 20.513], [9.605, 0.066, 16.622], [2.066, 3.503, 21.898], [5.848, 7.002, 20.499], [4.574, 5.335, 18.556], [6.128, 3.443, 13.214], [0.916, 7.422, 12.736], [4.807, 5.324, 14.434], [7.368, 1.804, 17.524], [10.006, 3.358, 16.933], [4.779, 10.073, 12.868], [9.069, 2.158, 14.724], [1.402, 7.32, 17.608]]}, "run_times": ["melt and quench of 2 cells with the learned potential PET-MAD, 64 runs (152 atoms): 2,449 to 5,325 s each on 4 vCPUs (AMD EPYC, Intel Xeon).", "r²SCAN relaxation, 127 runs (152 atoms): 85 to 1,193 s each on 16 vCPUs (AMD EPYC, Intel Xeon).", "HSE06 single point, 4 runs (152 atoms): 328 to 542 s each on 16 vCPUs (AMD EPYC)."]}